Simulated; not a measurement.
{"formula": "Nb2Te3Se", "space_group": "P-6m2", "property": "magnetic ground state among collinear orders", "method": {"name": "r²SCAN+rVV10", "program": "dft", "known_error": "On metals with no moment on V to Ni or in an f shell in our tests, it told rightly whether a magnet has a net moment or is an antiferromagnet in 4 of 7, gave moments to 7 of 18 that have no magnetic order, and made weak magnets' moments several times too large. Its competing phases and elements may have used any of our builds. Put on one zero, their energies agreed within 0.13 meV per atom in nine of ten, but about one magnetic run in fifty ended in another state."}, "notes": ["The moments are spins alone, and a site's is that within a sphere whose radius is about 0.4 of its atom's shortest bond.", "A label such as Nb1 counts that element's sites, in the structure's order.", "The values with spin–orbit coupling rest on a further run, with no atom moved and the spins started along c. All the others leave it out.", "r²SCAN+rVV10 can give a metal moments that are too large, or that the real one lacks, and can choose the wrong order."], "caution": "Some of these results are doubtful; see the notes after them.", "values": {"magnetic_order": "ferromagnetic", "kind_of_order_is_decided_in_this_method": false, "net_moment_μB_per_formula_unit": 1.73, "magnetisation_T": 0.13, "site_moments_μB": {"Nb1": 0.54, "Nb2": 0.58, "Nb3": 0.59}, "spin_polarisation_at_fermi_level_percent": -30, "with_spin_orbit": {"sizes_of_spin_moments_μB": {"Nb": 0.52}, "net_spin_moment_μB_per_formula_unit": 1.52}, "without_it_on_the_same_k_points": {"sizes_of_spin_moments_μB": {"Nb": 0.53}, "net_spin_moment_μB_per_formula_unit": 1.58}, "list_of_orders": [{"order": "parallel spins", "energy_meV_per_magnetic_atom": 0}, {"order": "spins opposed in none of the Nb1–Nb1 pairs at 3.64 Å, half of the Nb1–Nb3 pairs at 7.04 Å and half of the Nb2–Nb3 pairs at 7.39 Å", "energy_meV_per_magnetic_atom": 1.1}, {"order": "spins opposed in none of the Nb1–Nb1 pairs at 3.64 Å, none of the Nb1–Nb3 pairs at 7.04 Å and all of the Nb2–Nb3 pairs at 7.39 Å", "energy_meV_per_magnetic_atom": 1.3}]}, "structure": {"cell": {"a": 3.637, "c": 27.643}, "sites": [["Nb", "1a", 0, 0, 0], ["Nb", "1b", 0, 0, 0.5], ["Nb", "2h", "1/3", "2/3", 0.2434], ["Te", "2g", 0, 0, 0.1765], ["Te", "2g", 0, 0, 0.3103], ["Te", "2h", "1/3", "2/3", 0.4331], ["Se", "2h", "1/3", "2/3", 0.0585]], "relaxed_in": "r²SCAN+rVV10", "starting_structure": "a calculated one from the Alexandria database"}, "ground_state": {"method": "r²SCAN+rVV10", "program": "dft", "energy_above_hull_meV_per_atom": 27}, "notes_on_the_results": {"notes": ["By their coarse meshes of k-points, the list's energies can be several meV off.", "The polarisation is averaged over about 0.1 eV, and is negative since it favours the minority spin.", "The magnetic order is undecided, since the lowest states are too close to rank with confidence. One of them has a net moment of 0.8 μB per formula unit, and the values are for another.", "This is the lowest state found from 11 collinear starts. The list's distances and energies, per Nb, are from rougher runs with fewer k-points, on the structure relaxed from parallel spins. With the two compared states relaxed and with the full k-points, the best other state (spins opposed in none of the Nb1–Nb1 pairs at 3.64 Å, none of Nb1–Nb3 at 7.04 Å and all of Nb2–Nb3 at 7.39 Å) lies 0.5 meV per Nb higher. The list leaves out further states, from +1.8 up."]}}